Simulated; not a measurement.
{"property": "adsorption energy", "adsorbate": "Hacac", "adsorbate_name": "acetylacetone (enol)", "adsorbate_formula": "C5H8O2", "surface": "bare Al(111)", "series": ["Adsorption of Hacac on the close-packed faces of bare metals, changing the metal"], "definition": "The energy of the slab with one adsorbate, less those of the relaxed clean slab and the free adsorbate, so that a negative one means binding. It has no zero-point, thermal or spin–orbit term.", "method": "Plane-wave PAW DFT, with a dipole correction and Gaussian smearing of 0.2 eV, extrapolated to none. r²SCAN+rVV10 relaxed the slabs at a cutoff of 570 eV with a shifted 2×2 mesh, and their energies are single points with a Γ-centred 3×3 mesh. rev-vdW-DF2 and vdW-DF2 each relaxed the lowest structure and its references again, with no search of its own (so a looser form may be lower in it) and with the slab scaled to its own lattice, at 510 eV (570 for vdW-DF2). The free adsorbate is in a box, at Γ with 0.01 eV of smearing, relaxed from a conformer that the learned potential OrbMol chose. The DFT code's cutoffs are the middle of a smooth edge, and its single points have its search for lower electronic states. The slab's runs have no spin.", "slab": "The slab was cut from the bulk crystal, with 4 atomic layers. The lowest 2 are held at the bulk's places. Its cell has 64 Al, and one adsorbate on one side, which is 0.91 per nm².", "search": "The learned potential PET-MAD with D3 and another learned potential proposed poses from 240 starts and 48 further moves. DFT took a few steps in 10 trials, and went on to relax 3. The search was for the whole molecule, and didn't look for its reactions, whose products may lie much lower. Starts were put in contact, so a barrier may lie between the gas and a structure here.", "known_errors": "Against 16 measured energies of NH₃ and small organic molecules on Cu, Ag, Au and Pt, r²SCAN+rVV10 failed our check. It missed them by 0.22 eV on average (31% of their mean), always binding too strongly, and changes between like cases by 0.22 eV (42%). The other methods' errors in the energies were 11% in rev-vdW-DF2, 34% in vdW-DF2 and 55% in RPBE (4 cases). Against the RPA on its own structures, on Cu, Ru, Mo and TiN, r²SCAN+rVV10 bound molecules more strongly by 0.42 eV on average (44%, in 38 cases), and atoms and radicals by 0.45 eV (12%, in 17). rev-vdW-DF2 did so by 21% and 13%. In 70 random cases, two searches that were at least as thorough as this one differed by over 0.05 eV in five (by up to 1.2 eV, or about 50%), and in a sixth only one of them found a minimum with the molecule whole. So a lower structure is missed in a few per cent or more. In 25 cases, 1.3 to 2 times the area moved the energy by 0.02 eV on average (1%), and 0.19 at most. On ten metallic faces two more held layers moved CO's and O's energies by 0.06 eV on average (2%), and by 0.13 at most.", "adsorption_energy_eV": {"r²SCAN+rVV10": -1.11, "rev-vdW-DF2": -1.14, "vdW-DF2": null}, "why_null": {"vdW-DF2": "It didn't keep this form in that functional. It is split into C5H7O (bonded to the surface's Al) and OH (bonded to the surface's Al). Within the adsorbate 1 C–O bond opened. Within the slab 17 Al–Al bonds opened and 2 Al–Al bonds formed."}, "agreement": "The 2 functionals agree on the sign. They span 0.03 eV, or 3% of r²SCAN+rVV10's value.", "log10_of_the_desorption_rate_per_s": {"about": "Only an estimate, which takes the binding energy for the barrier. Its prefactor of 1e16 per second is assumed, and could be off by two or three powers of ten. Each 0.1 eV of error in the energy is about another, and r²SCAN+rVV10 mostly binds too strongly, so the true rate is probably higher, and may lie outside the range. A reaction may come first.", "150 °C": {"r²SCAN+rVV10": 3, "range_over_the_functionals": [2, 3]}, "300 °C": {"r²SCAN+rVV10": 6, "range_over_the_functionals": [6, 6]}}, "in_r²SCAN+rVV10": {"geometry": {"about": "A bond here is a distance within 0.4 Å of the sum of two covalent radii, or 0.3 Å with H.", "binding": "2 of its O are each bonded to 1 Al of the surface; 1 of its C is bonded to 1 Al of the surface.", "bonds_to_the_surface": {"adsorbate O (which had bonds to 1 C) to surface Al": {"ang": [1.81], "bond_index_ICOBI": [0.53]}, "adsorbate O (which had bonds to 1 C and 1 H) to surface Al": {"ang": [1.95], "bond_index_ICOBI": [0.4]}, "adsorbate C (which had bonds to 2 C and 1 O) to surface Al": {"ang": [2.11], "bond_index_ICOBI": [0.63]}}, "height_of_its_lowest_O_over_the_outermost_Al_ang": 2.03, "its_most_changed_bonds_free_and_adsorbed_ang": {"C–O": [[1.312, 1.544], [1.254, 1.357]], "C–C": [[1.376, 1.481], [1.426, 1.348], [1.486, 1.512], [1.501, 1.488]], "O–H": [[1.036, 0.985]]}, "largest_move_in_the_slab_but_for_H_ang": {"Al": 0.28}, "shortest_distance_to_its_periodic_images_ang": 5.35}, "parts_of_the_energy_eV": {"straining_the_slab": 0.32, "straining_the_adsorbate": 3.21, "between_its_periodic_images_without_the_slab": 0.0, "joining_the_two_in_those_shapes": -4.64}, "rVV10's_term_within_the_whole_eV": -0.42, "bader_charges_e": {"warning": "Some basins in these runs were ill defined or lay off the nuclei, so these charges are less sure than usual.", "net_on_the_adsorbate's_atoms": -1.68, "at_its_closest_bonds_before_and_after": {"adsorbate O (which had bonds to 1 C)": [-1.2, -1.42], "adsorbate O (which had bonds to 1 C and 1 H)": [-1.2, -1.26], "adsorbate C (which had bonds to 2 C and 1 O)": [0.68, -0.22], "surface Al": [0.01, 0.8]}}, "dipole_of_the_free_adsorbate_debye": 3.12, "work_function_clean_and_covered_eV": [4.17, 3.72], "other_relaxed_structures": [{"binding": "2 of its O are each bonded to 1 Al of the surface; 1 of its C is bonded to 1 Al of the surface.", "closest_bonds": ["adsorbate O (which had bonds to 1 C) to surface Al, 1.84 Å", "adsorbate O (which had bonds to 1 C and 1 H) to surface Al, 1.96 Å"], "energy_from_the_same_zero_eV": -1.08}, {"binding": "1 of its O is bonded to 1 Al of the surface.", "closest_bonds": ["adsorbate O (which had bonds to 1 C) to surface Al, 1.88 Å"], "energy_from_the_same_zero_eV": -0.75}], "structure": {"about": "In Å, from the slab's nearest atom, with z along the outward normal.", "cell_ang": [[11.281, 0.0, 0.0], [-5.641, 9.77, 0.0], [0.0, 0.0, 28.0]], "adsorbate": ["C 0.02 -1.66 3.47", "C -0.69 -0.63 2.66", "O 0.09 0.07 1.81", "C -2.00 -0.33 2.77", "C -2.68 0.74 2.00", "C -3.88 1.27 2.76", "O -1.73 1.95 1.85", "H 0.82 -1.20 4.04", "H 0.49 -2.40 2.80", "H -0.66 -2.18 4.15", "H -2.61 -0.88 3.47", "H -4.35 2.12 2.25", "H -4.63 0.49 2.87", "H -3.58 1.61 3.76", "H -0.85 1.57 2.08"], "nearest_atoms_of_the_slab": ["Al 0.00 0.00 0.00", "Al -1.57 2.57 0.01", "Al -3.03 0.05 0.04", "Al -4.39 2.55 -0.39", "Al 1.33 -2.42 -0.33", "Al 1.29 2.53 -0.29", "Al -5.78 0.07 -0.31", "Al 2.76 0.07 -0.32", "Al -1.54 -2.37 -0.27", "Al -7.19 2.52 -0.28", "Al -2.95 4.96 -0.27"]}}, "as_the_other_functionals_relaxed_it": {"rev-vdW-DF2": {"lattice_longer_by_percent": 1.3, "bond_from_its_O_to_Al_ang": 1.83}}, "orbital_levels_from_the_vacuum_eV": {"about": "An empty level within 1.2 eV of the vacuum is left out.", "r²SCAN+rVV10": {"free_adsorbate": {"highest_filled": -6.14, "lowest_empty": -2.11}}}, "runs_below": "They are those on the slab with its adsorbate, and any that ran out of memory. The references' had like inputs, and are left out with their warnings. The first steps were stopped after six on purpose, which the DFT code can call a failure.", "run_times": ["relaxations with a learned potential, and not DFT (79 atoms): 32 s on one shared H100.", "search for poses with the learned potential PET-MAD-S 1.6.0 and D3 (79 atoms): 1,195 s on 16 vCPUs (AMD EPYC).", "r²SCAN+rVV10 first steps from several poses in the DFT code, 3 runs (79 atoms): 186 to 329 s each on 8 vCPUs (AMD EPYC).", "r²SCAN+rVV10 relaxation, 3 runs (79 atoms): 45 to 152 s each on 8 vCPUs (AMD EPYC).", "r²SCAN+rVV10 single point, 3 runs (79 atoms): 55 to 168 s each on 8 vCPUs (AMD EPYC).", "rev-vdW-DF2 relaxation (79 atoms): 253 s on 8 vCPUs (AMD EPYC).", "rev-vdW-DF2 single point (79 atoms): 57 s on 8 vCPUs (AMD EPYC).", "vdW-DF2 relaxation (79 atoms): 636 s on 8 vCPUs (Intel Xeon).", "vdW-DF2 single point (79 atoms): 46 s on 8 vCPUs (AMD EPYC)."]}